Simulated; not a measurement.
{"formula": "GdOs2", "space_group": "P6_3/mmc", "property": "electric field gradients and quadrupole couplings", "method": {"name": "r²SCAN", "program": "dft", "known_error": "These runs use the DFT code's usual PAW data, as the ground state did."}, "notes": ["The gradients are for atoms at rest. Vzz is the tensor's principal value of largest size. A coupling is the size of eQVzz/h, for the isotope's tabulated quadrupole moment Q (Stone, IAEA, INDC(NDS)-0833, 2021). A site's number counts its element's sites in the structure's order.", "Spin–orbit coupling is left out, which can move the gradients at and beside Gd and Os. In our tests it moved some heavy elements' by next to nothing, and Bi's in Bi₂Se₃ by over half.", "The gradient at Gd is less sure than the known error says: in our tests on three metals, Gd's was 0.4 to 1.6 times the measured one.", "The gradients are those of the magnetic state, whose order, uneven filling of the orbitals or slight distortion can give a site a gradient or an asymmetry that the structure's symmetry forbids. Where it makes a site's atoms differ, the largest is given. An NQR line leaves out the hyperfine field of that order, which would split it.", "The remaining notes are on the crystal's structure and ground state.", "r²SCAN can choose the wrong magnetic order in a metal."], "caution": "Some of these results are doubtful; see the notes after them.", "structure": {"cell": {"a": 5.289, "c": 8.96}, "sites": [["Gd", "4f", "1/3", "2/3", 0.0658], ["Os", "2a", 0, 0, 0], ["Os", "6h", 0.8295, 0.659, 0.25]], "relaxed_in": "r²SCAN", "starting_structure": "a measured one from the Crystallography Open Database"}, "values": {"sites": {"Gd": {"Vzz_1e21_V_per_m2": -1.82, "asymmetry": 0.0, "isotope": "155Gd", "quadrupole_coupling_size_MHz": 55.9, "highest_NQR_line_MHz": 28.0}, "Os1": {"Vzz_1e21_V_per_m2": -22.4, "asymmetry": 0.0, "Vzz_axis": "along c", "isotope": "189Os", "quadrupole_coupling_size_MHz": 467, "highest_NQR_line_MHz": 233}, "Os2": {"Vzz_1e21_V_per_m2": -16.0, "asymmetry": 0.12, "Vzz_axis": "at right angles to c", "isotope": "189Os", "quadrupole_coupling_size_MHz": 333, "highest_NQR_line_MHz": 167}}}, "ground_state": {"method": "r²SCAN", "program": "dft", "energy_above_hull_meV_per_atom": 0, "magnetic_order": "ferromagnetic"}, "notes_on_the_results": {"notes": ["By Löwdin's projections in the DFT code, Os1's d orbitals hold 6.98 electrons, and dxy + dx²−y² − (dxz + dyz)/2 − dz² is +0.20, with z along the axis of Vzz; Os2's d orbitals hold 6.93 electrons, and dxy + dx²−y² − (dxz + dyz)/2 − dz² is +0.24, with z along the axis of Vzz. These counts move charge from anions to cations, so they compare only between sites with like neighbours, and to about 0.03 electron. A positive imbalance makes Vzz more positive, but uneven p orbitals, which aren't counted, often outweigh it.", "At Gd, a coarser mesh of k-points may change the gradient by up to a quarter, or by 0.04 × 10²¹ V/m² where it is small.", "We haven't compared a gradient at Os1 and Os2 with measurement, so the known error doesn't cover it.", "The remaining notes are on the crystal's structure and ground state.", "Learned potentials relaxed some other structures of this formula and put them higher, and DFT didn't calculate them, so one may still be lower."]}, "run_times": {"this_property": ["r²SCAN single point with electric field gradients (12 atoms, 1,008 k-points, spin-polarised): 3.0 min on 4 vCPUs (Intel Xeon).", "r²SCAN single point with electric field gradients on a coarser k-mesh as a check (12 atoms, 600 k-points, spin-polarised): 4.0 min on 4 vCPUs (Intel Xeon).", "r²SCAN single point (12 atoms, 600 k-points, spin-polarised): 46 s on 16 vCPUs (AMD EPYC).", "Together these used 40 vCPU-minutes."]}}